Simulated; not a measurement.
{"formula": "Fe3OF5", "space_group": "Cmmm", "property": "band gap", "method": {"name": "HSE06, without phonons or spin–orbit coupling", "program": "dft", "known_error": "In our tests on 44 magnetic insulators of 3d metals, HSE06 missed the measured gap, mostly an edge of absorption, by 0.7 eV on average, and was usually too wide."}, "notes": ["Whether the gap is direct is judged in the zone of the magnetic cell, which is twice as large as the crystal's primitive cell and folds its bands.", "The remaining notes are on the crystal's structure and ground state.", "r²SCAN+U can choose the wrong magnetic order, or give one to a crystal that really has none."], "caution": "The crystal's structure or ground state is in some doubt; see the notes after the results.", "values": {"band_gap_eV": 1.59, "gap_type": "direct", "least_direct_gap_eV": 1.59, "sizes_of_the_largest_moments_within_atomic_spheres_μB": {"Fe": 3.9}}, "structure": {"cell": {"a": 6.766, "b": 19.919, "c": 3.153}, "sites": [["Fe", "2a", 0, 0, 0], ["Fe", "2c", 0.5, 0, 0.5], ["Fe", "4i", 0, 0.3292, 0], ["Fe", "4j", 0, 0.152, 0.5], ["O", "4i", 0, 0.1006, 0], ["F", "4h", 0.2093, 0, 0.5], ["F", "4i", 0, 0.229, 0], ["F", "4i", 0, 0.4288, 0], ["F", "8q", 0.2094, 0.3292, 0.5]], "relaxed_in": "r²SCAN+U (U = 2.5 eV on Fe)", "starting_structure": "a calculated one from the Alexandria database"}, "ground_state": {"method": "r²SCAN+U", "program": "dft", "energy_above_hull_meV_per_atom": 26, "band_gap_eV": 1.01, "magnetic_order": "antiferromagnetic"}, "notes_on_the_results": {"notes": ["The remaining notes are on the crystal's structure and ground state.", "Another structure of this formula, one from the Materials Project in space group C2/m, lies 12 meV per atom below the crystal.", "In rougher runs, whose k-points may differ, another magnetic order lies only 1.9 meV per Fe above the one that is given, and has a gap in r²SCAN+U that is about 0.5 eV narrower.", "In its magnetic order, a distortion shifts atoms by up to 0.04 Å, which is averaged out in the structure that is given."]}, "run_times": {"this_property": ["HSE06 single point with band energies (36 atoms, 32 k-points, bands at 4 k-points, spin-polarised): 1.9 min on 32 vCPUs (AMD EPYC)."]}}